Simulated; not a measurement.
{"formula": "Rb2LiPuBr6", "space_group": "P2_1/c", "property": "refractive index and optical absorption", "method": {"name": "r²SCAN+rVV10 by independent particles, moved to HSE06's gap, without excitons, local fields, phonons or spin–orbit coupling", "program": "dft", "known_error": "We have no test on magnets, and in our tests on 54 other crystals with direct gaps over 1.2 eV, it missed the refractive index measured below the gap by 3% on average."}, "notes": ["Spin–orbit coupling, which is left out, splits a partly filled f shell, and may change the gap and this spectrum markedly.", "The onsets share the error of HSE06's gap. We have no test on such magnets, and in our tests on four magnetic dioxides of actinides HSE06 missed the measured gap by 0.3 eV on average.", "Coordinates of k are in the reciprocal axes of the conventional cell.", "The remaining notes are on the crystal's structure and ground state.", "A partly filled 5f shell has several states in r²SCAN, and a calculation can end in one that is up to 0.1 eV per atom above the lowest, with another gap and another ranking of the magnetic orders.", "r²SCAN puts the filled 5f levels of plutonium too high and the empty ones too low, so the real gap may be much wider than r²SCAN's, as it was by 1.5 to 2 eV in our tests of three dioxides.", "With spin–orbit coupling a gap in r²SCAN+rVV10 is usually too narrow, so it needn't be nearer the real one than the gap without.", "r²SCAN+rVV10 can choose the wrong magnetic order, or give one to a crystal that really has none."], "caution": "Some of these results are doubtful; see the notes after them.", "values": {"refractive_index_at_long_wavelengths": 1.71, "electronic_permittivity": 2.94, "refractive_index_at_589_nm": 1.74, "birefringence_at_long_wavelengths": 0.006, "birefringence_at_589_nm": 0.006, "abbe_number": 42, "onset_of_direct_absorption_at_1_per_μm_eV": 3.73, "onset_above_band_gap_eV": 0.28, "onset_of_direct_absorption_at_10_per_μm_eV": 5.92, "direct_absorption_at_589_nm_per_μm": 0, "efficiency_of_an_ideal_solar_cell_0.5_μm_thick_by_direct_absorption_percent": 0.3}, "structure": {"cell": {"a": 7.587, "b": 7.845, "c": 13.301, "beta": 124.41}, "sites": [["Rb", "4e", 0.2313, 0.0592, 0.7491], ["Li", "2a", 0, 0, 0], ["Pu", "2d", 0.5, 0, 0.5], ["Br", "4e", 0.1605, 0.2078, 0.4648], ["Br", "4e", 0.2617, 0.6987, 0.4673], ["Br", "4e", 0.3088, 0.0063, 0.2425]], "relaxed_in": "r²SCAN+rVV10", "starting_structure": "a calculated one from the Alexandria database"}, "ground_state": {"method": "r²SCAN+rVV10", "program": "dft", "energy_above_hull_meV_per_atom": 25, "magnetic_order": "ferromagnetic", "kind_of_order_is_decided_in_this_method": false}, "notes_on_the_results": {"notes": ["Every transition is moved up by 2.36 eV, which makes the least direct gap 3.46 eV, as in HSE06. That is also its band gap, to within 0.02 eV.", "The transition across r²SCAN+rVV10's least direct gap, at the zone-boundary point k = (0.5, 0.5, −0.5), is forbidden or nearly so: its Kane energy 2|p|²/m is under 0.01 eV. The first transition at that point whose mean Kane energy is 1 eV or more lies 2.91 eV higher.", "Some polarisation reaches 1 per μm at 3.70 eV, but from 3.84 to 4.00 eV none does, and only at 4.05 eV do they all. The first polarisation lies at 3° from a and the last along b, 90° apart. In between, the strongest absorption falls back to 0.00 per μm, at 3.92 eV.", "Up to 10 eV, the mean ε₂, smoothed by 0.1 eV, has peaks of 1.2 at 6.1 eV, 3.1 at 8.1 eV and 3.4 at 8.8 eV.", "The shift exceeds the gap that it corrects, so the strength of the absorption near the edge is uncertain. Where that absorption is strong, the index is uncertain too, even at long wavelengths. In a magnet one shift for all transitions is crude, and those within an ion's own shell, which colour many such crystals, are missing. With Pu, spin–orbit coupling could lower the edge by anything from almost nothing to about 1.2 eV, and no value from this spectrum is corrected for that. If p, d or f levels of Pu form a band edge, spin–orbit coupling mixes them, which can brighten a weak or forbidden transition, though not one that parity forbids, and can shrink the spread between polarisations. r²SCAN+rVV10 misplaces the f levels of Pu, so the transitions from or to them are unreliable.", "A weaker band lies below the main absorption, and the onset at 1 per μm may be either's.", "The remaining notes are on the crystal's structure and ground state.", "The ground state's moments on plutonium are the spins alone, without the orbital moments that spin–orbit coupling brings. The real moments on plutonium, and their order, may be quite different, or they may vanish.", "The magnetic order is undecided, since the lowest states are too close to rank with confidence."]}, "run_times": {"this_property": ["HSE06 single point with band energies, 2 runs (20 atoms, 12 k-points, bands at 7 k-points, spin-polarised): 9.4 to 16 min each on 32 vCPUs (Intel Xeon).", "PBEsol+U single point, 2 runs (20 atoms, 4 k-points, spin-polarised): 38 s to 1.7 min each on 4 vCPUs (Intel Xeon).", "PBEsol+U search for the lowest filling of the orbitals (20 atoms, 4 k-points, spin-polarised, light settings): 3.9 min on 4 vCPUs (Intel Xeon).", "r²SCAN+rVV10 single point with independent-particle optics (20 atoms, 64 k-points, 137 empty bands, k·p interpolation between the k-points, spin-polarised): 22 min on 32 vCPUs (Intel Xeon).", "r²SCAN+rVV10 single point with independent-particle optics (20 atoms, 64 k-points, 1 k-point for the optics, 57 empty bands, spin-polarised): 9.2 min on 16 vCPUs (Intel Xeon).", "Together these used 28 vCPU-hours."]}}